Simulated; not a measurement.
{"formula": "Ca3Al3SbSi2O14", "space_group": "P321", "property": "piezoelectric response", "method": {"name": "r²SCAN, from the Berry phases and stresses of strained cells, the Born charges and the vibrations at Γ, at 0 K", "program": "dft", "known_error": "In our tests of r²SCAN on three crystals like wurtzite, d₃₃ was 2 to 20% from the measured one, and a soft crystal's coefficients, or those whose electrons' and atoms' parts largely cancel, can be much further off."}, "notes": ["The coefficients are the independent ones of one domain, in Voigt's notation, with x along a and y in the plane of a and b. e is for a held strain, and d for a free crystal.", "The values leave out spin–orbit coupling.", "The remaining notes are on the crystal's structure and ground state.", "The gap in r²SCAN is typically 20 to 30% too narrow, by our tests."], "values": {"largest_longitudinal_e_C_per_m2": 0.37, "largest_longitudinal_d_pC_per_N": 4.3, "largest_shear_d_pC_per_N": 10.0, "size_of_hydrostatic_d_pC_per_N": 0.0, "largest_longitudinal_g_mV_m_per_N": 34.1, "largest_thickness_coupling_k2_percent": 0.7, "largest_shear_thickness_coupling_k2_percent": 3.8, "largest_clamped_film_e31f_C_per_m2": 0.81, "largest_harvesting_figure_GPa": 5.5, "e_C_per_m2": {"e11": -0.37, "e14": 0.4}, "d_pC_per_N": {"d11": -4.3, "d14": 7.6}, "elastic_constants_GPa": {"C11": 168, "C12": 83.2, "C13": 83.4, "C33": 242, "C44": 51.1, "C14": -1.7}}, "structure": {"cell": {"a": 8.019, "c": 4.92}, "sites": [["Ca", "3e", 0.4254, 0, 0], ["Al", "3f", 0.7441, 0, 0.5], ["Sb", "1a", 0, 0, 0], ["Si", "2d", "1/3", "2/3", 0.4586], ["O", "2d", "1/3", "2/3", 0.7836], ["O", "6g", 0.0928, 0.227, 0.7608], ["O", "6g", 0.1562, 0.6849, 0.323]], "relaxed_in": "r²SCAN", "starting_structure": "a calculated one from the Materials Cloud three-dimensional crystals database, as copied in the data set Massive Atomic Diversity"}, "ground_state": {"method": "r²SCAN", "program": "dft", "energy_above_hull_meV_per_atom": 3, "magnetic_order": "none"}, "notes_on_the_results": {"notes": ["The longitudinal e is largest in size along a, at −0.37 C/m². Of that, +0.11 comes from the electrons with the atoms held, and −0.48 from the atoms' shifts, to which the vibration at 106 cm⁻¹ (79% Ca and 15% O, by kinetic energy) gives −0.30.", "A plate's most nearly longitudinal thickness vibration has a coupling k² of up to 0.7%, with the plate's normal along a. Along it, the static permittivity with the cell held is 13.4, and the stiffness against stretching is 168 GPa. A shear thickness vibration's k² is up to 3.8%, with the normal along (x, y, z) = (0.00, −0.94, 0.35). Its motion is along (x, y, z) = (1.00, 0.00, 0.00), with an e of 0.46 C/m² in size and a stiffness at zero field of 44.4 GPa. The static permittivity along that normal is 13.7.", "In a film that its substrate holds in the plane, the transverse coefficient e₃₁,f, which is the charge on its faces for a stretch in the plane, is up to 0.81 C/m² in size, with the film's normal along a. With that normal, e₃₁,f is +0.81 C/m² for a stretch along (x, y, z) = (0.00, 0.84, 0.54), against −0.07 for one across that. Of the +0.81, −0.11 comes from the electrons with the atoms held, and +0.92 from the atoms' shifts, which follow the vibration at 106 cm⁻¹ (79% Ca and 15% O, by kinetic energy). The harvesting figure e₃₁,f²/ε is up to 5.5 GPa, with the normal along a, where the film's relative permittivity is 13.5.", "In size, the largest longitudinal d is 4.3 pC/N, along a. The largest voltage coefficient g of a plate with electrodes on its faces, which is d over the free crystal's permittivity, both along its normal, is 34.1 mV m/N, along a. The largest shear coefficient of any cut is 10.0 pC/N in size, with the field along (x, y, z) = (0.00, −0.94, 0.35), and the shear in a plane that contains the field. The crystal isn't polar, so an equal pressure on all sides gives no polarisation."]}, "run_times": {"this_property": ["r²SCAN DFPT Γ-point phonons, permittivity and Born charges with their ground state (23 atoms, 36 k-points, 36-point k-mesh for the density and further k-points of its own for the field's response): 50 s on 16 vCPUs (AMD EPYC).", "r²SCAN single point with Berry-phase polarisation, 5 runs (23 atoms, 45 k-points): 29 to 43 s each on 4 vCPUs (AMD EPYC), summing to 3.2 min.", "Together these used 26 vCPU-minutes."]}}